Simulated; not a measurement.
{"formula": "Hf2ON2", "space_group": "P1", "property": "refractive index and optical absorption", "method": {"name": "r²SCAN by independent particles, moved to HSE06's gap, without excitons, local fields, phonons or spin–orbit coupling", "program": "dft", "known_error": "In our tests on 54 crystals with direct gaps over 1.2 eV, it missed the refractive index measured below the gap by 3% on average, while Abbe numbers were about a quarter too high, and absorption near the edge was often only half the measured."}, "notes": ["The onsets share the error of HSE06's gap. In our tests on 150 semiconductors to which it gave 1 to 4 eV, HSE06 missed the measured gap by 0.3 eV on average, and was up to about 1 eV too narrow in ionic ones.", "Coordinates of k are in the reciprocal axes of the conventional cell.", "The remaining notes are on the crystal's structure and ground state.", "The gap in r²SCAN is typically 20 to 30% too narrow, by our tests."], "structure": {"cell": {"a": 8.682, "b": 8.698, "c": 8.708, "alpha": 109.31, "beta": 109.46, "gamma": 109.4}, "sites": [["Hf", "1a", 0, 0, 0], ["Hf", "1a", 0.0009, 0.4946, 0.5058], ["Hf", "1a", 0.0414, 0.2893, 0.8243], ["Hf", "1a", 0.2153, 0.2554, 0.547], ["Hf", "1a", 0.2511, 0.046, 0.7928], ["Hf", "1a", 0.2645, 0.5433, 0.2958], ["Hf", "1a", 0.2831, 0.8254, 0.0491], ["Hf", "1a", 0.4671, 0.7844, 0.7496], ["Hf", "1a", 0.4935, 0.0641, 0.5754], ["Hf", "1a", 0.5007, 0.5711, 0.0822], ["Hf", "1a", 0.5311, 0.2798, 0.3179], ["Hf", "1a", 0.7155, 0.7561, 0.5416], ["Hf", "1a", 0.7454, 0.0401, 0.3], ["Hf", "1a", 0.7558, 0.5509, 0.809], ["Hf", "1a", 0.7722, 0.3156, 0.0387], ["Hf", "1a", 0.9647, 0.7889, 0.2588], ["O", "1a", 0.0047, 0.2644, 0.066], ["O", "1a", 0.0236, 0.5842, 0.3046], ["O", "1a", 0.1999, 0.7597, 0.7573], ["O", "1a", 0.4829, 0.3134, 0.5556], ["O", "1a", 0.5203, 0.8018, 0.0179], ["O", "1a", 0.7843, 0.2989, 0.779], ["O", "1a", 0.8018, 0.5505, 0.5723], ["O", "1a", 0.987, 0.0521, 0.2545], ["N", "1a", 0.0209, 0.7668, 0.0309], ["N", "1a", 0.2155, 0.9907, 0.5145], ["N", "1a", 0.2372, 0.5702, 0.0535], ["N", "1a", 0.2582, 0.5014, 0.5278], ["N", "1a", 0.2843, 0.0831, 0.0632], ["N", "1a", 0.2979, 0.3109, 0.8235], ["N", "1a", 0.4799, 0.4922, 0.2841], ["N", "1a", 0.4878, 0.8088, 0.5165], ["N", "1a", 0.5107, 0.0244, 0.3263], ["N", "1a", 0.5233, 0.0683, 0.8374], ["N", "1a", 0.7037, 0.5202, 0.0173], ["N", "1a", 0.7121, 0.7712, 0.8035], ["N", "1a", 0.7422, 0.271, 0.2511], ["N", "1a", 0.7628, 0.8131, 0.3352], ["N", "1a", 0.9743, 0.2731, 0.5635], ["N", "1a", 0.9774, 0.0066, 0.7496]], "relaxed_in": "r²SCAN", "starting_structure": "a calculated one from the Materials Project"}, "values": {"refractive_index_at_long_wavelengths": 2.47, "electronic_permittivity": 6.12, "refractive_index_at_589_nm": 2.57, "refractive_index_at_589_nm_by_polarisation": {"at 47° from a": 2.55, "at 44° from b": 2.58, "at 54° from a": 2.58}, "birefringence_at_long_wavelengths": 0.032, "birefringence_at_589_nm": 0.039, "abbe_number": 21, "onset_of_direct_absorption_at_1_per_μm_eV": 3.67, "onset_above_band_gap_eV": 0.59, "onset_of_direct_absorption_at_10_per_μm_eV": 4.23, "direct_absorption_at_589_nm_per_μm": 0, "efficiency_of_an_ideal_solar_cell_0.5_μm_thick_by_direct_absorption_percent": 1.1}, "ground_state": {"method": "r²SCAN", "program": "dft", "energy_above_hull_meV_per_atom": 0, "magnetic_order": "none"}, "notes_on_the_results": {"notes": ["Every transition is moved up by 0.74 eV, which makes the least direct gap 3.27 eV, as in HSE06. The band gap in HSE06 is 3.08 eV, and without phonons nothing is absorbed between the two.", "The transition across r²SCAN's least direct gap, at a point near k = (−0.05, 0.07, 0.06), is weak: its Kane energy 2|p|²/m is 0.13 eV, as a mean over polarisations. The first transition at that point whose mean Kane energy is 1 eV or more lies 1.52 eV higher.", "Direct absorption that is under 1 per μm, but can still matter in a thick piece, begins at the least direct gap of 3.27 eV.", "Some polarisation reaches 1 per μm at 3.49 eV, and at 3.76 eV all of them do, a spread of 0.27 eV. The first polarisation lies at 47° from a and the last at 25° from a, 70° apart.", "Up to 10 eV, the mean ε₂, smoothed, has a peak of 7.3 at 5.3 eV.", "Sunlight (AM1.5G) offers 1.5 mA/cm² above the band gap of 3.08 eV, of which a film 500 nm thick on a mirror, with no reflection at its front, absorbs 0.4 by direct transitions. With only the radiative loss of a perfect absorber with that gap, a film's efficiency would be 1.1%."]}, "run_times": {"this_property": ["HSE06 single point with band energies (40 atoms, 3×3×3 k-mesh, bands at 9 k-points): 2.7 min on 32 vCPUs (AMD EPYC).", "r²SCAN single point with independent-particle optics, 2 runs (40 atoms, 48 k-points): 97 s (1 k-point for the optics, 141 empty bands) and 58 min (192 empty bands) on 16 vCPUs (AMD EPYC).", "Together these used 17 vCPU-hours."]}}